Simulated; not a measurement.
{"material": "amorphous Si₇₁H₂₉ at 2.056 g/cm³", "nominal_atomic_percent": {"H": 29.0, "Si": 71.0}, "how_its_cells_were_made": "Learned potentials (NEPs) cooled 6 melts of about 124 atoms (starting temperature 2100 to 2200 K) at 4.5 to 78 K/ps, at the stated density. Of several coolings of each, the amorphous one of lowest energy was annealed by the learned potential PET-MAD. The amorphous ones were 6 from NEP89. VASP, in r²SCAN+rVV10 without spin, then relaxed each glass's atoms at 0 K. Springs hindered gas molecules from forming while it was hot. The density is an input. So fast a quench leaves far more dangling bonds than a real film has, and the composition may really crystallise or unmix.", "cell": "Number 2 of 6. One cell's values scatter about the glass's.", "atoms_in_the_cell": {"H": 36, "Si": 88}, "structure": {"method": "A learned potential's quench, last relaxed in r²SCAN+rVV10 by our DFT code.", "cubic_cell_side_angstrom": 12.652, "positions_angstrom": {"H": [[3.32, 8.43, 8.43], [6.82, 8.79, 0.38], [4.98, 11.58, 0.45], [4.84, 4.92, 11.05], [5.21, 4.96, 4.09], [1.27, 1.01, 8.93], [2.35, 10.21, 7.88], [5.22, 10.43, 11.36], [1.75, 7.65, 12.45], [2.39, 2.26, 1.9], [9.98, 9.36, 0.23], [2.43, 6.31, 4.22], [3.15, 11.92, 9.98], [4.78, 10.31, 2.47], [3.39, 9.68, 10.09], [2.6, 12.54, 7.54], [1.52, 9.48, 10.8], [7.25, 5.66, 2.65], [11.12, 11.14, 9.05], [4.65, 8.61, 1.32], [7.2, 11.03, 1.19], [10.52, 3.99, 11.62], [8.62, 9.72, 11.45], [0.71, 6.95, 10.21], [10.11, 8.02, 10.03], [0.18, 7.63, 1.74], [11.96, 8.91, 11.47], [12.61, 5.76, 12.18], [9.7, 6.61, 0.99], [0.87, 11.24, 6.11], [7.43, 7.75, 4.87], [0.6, 10.78, 1.64], [5.23, 8.97, 5.9], [2.53, 12.51, 1.72], [1.85, 9.6, 2.44], [6.46, 8.36, 2.76]], "Si": [[12.29, 9.22, 8.24], [11.35, 0.82, 4.61], [5.93, 3.5, 10.11], [10.72, 9.4, 5.16], [5.25, 0.09, 12.2], [1.85, 0.98, 2.46], [4.23, 3.98, 3.53], [9.21, 1.75, 4.47], [10.22, 8.49, 7.27], [0.11, 8.22, 4.77], [12.17, 0.84, 2.42], [7.87, 2.53, 0.73], [7.22, 12.5, 10.97], [4.32, 7.2, 1.7], [5.84, 5.65, 0.8], [9.88, 11.92, 9.34], [9.0, 2.92, 8.45], [2.43, 0.85, 4.72], [3.41, 5.45, 8.57], [10.14, 10.22, 1.43], [7.38, 4.4, 12.15], [8.95, 5.36, 8.93], [12.47, 11.31, 7.19], [8.3, 10.5, 10.22], [1.98, 9.34, 3.9], [2.1, 4.61, 4.2], [12.35, 5.41, 7.26], [4.9, 11.27, 3.61], [7.26, 7.03, 8.57], [10.1, 6.11, 7.01], [3.03, 7.39, 7.41], [11.18, 2.23, 9.08], [8.46, 11.78, 1.55], [10.09, 6.74, 2.56], [1.42, 0.89, 11.88], [10.21, 6.59, 10.46], [0.52, 1.7, 5.84], [12.04, 11.52, 1.16], [4.86, 9.88, 10.03], [5.45, 1.01, 8.25], [4.75, 7.55, 5.83], [6.79, 7.53, 12.23], [8.89, 12.5, 7.29], [8.17, 2.9, 6.22], [10.61, 11.64, 5.86], [5.28, 11.31, 8.18], [9.19, 3.16, 2.6], [11.37, 2.9, 12.23], [10.68, 0.86, 11.04], [2.17, 3.55, 8.39], [8.37, 5.21, 5.65], [12.39, 6.72, 2.85], [8.79, 0.63, 12.45], [0.58, 4.55, 2.4], [7.89, 0.02, 3.64], [0.93, 3.08, 11.61], [8.54, 5.25, 3.35], [3.9, 2.26, 9.51], [7.22, 10.85, 7.02], [5.74, 7.71, 10.18], [5.43, 4.41, 7.9], [12.41, 5.92, 10.71], [5.6, 1.87, 1.03], [6.9, 10.83, 4.73], [2.97, 11.22, 4.89], [0.06, 4.06, 9.31], [6.42, 6.11, 6.63], [3.49, 7.52, 3.87], [4.53, 1.98, 4.68], [5.82, 2.5, 6.53], [0.08, 9.79, 10.54], [7.3, 1.66, 9.5], [11.43, 3.01, 1.87], [3.19, 11.21, 7.19], [8.74, 6.27, 12.19], [4.28, 3.84, 1.17], [12.4, 11.98, 11.54], [1.18, 3.9, 6.23], [3.41, 0.45, 10.86], [5.71, 0.74, 3.09], [0.11, 0.83, 8.0], [2.07, 4.42, 0.53], [7.42, 8.8, 3.81], [8.19, 9.14, 8.25], [2.78, 6.59, 12.63], [9.61, 8.87, 3.21], [4.05, 6.19, 10.68], [0.75, 7.52, 6.96]]}}, "density": {"method": "It's an input.", "g_per_cm3": 2.06}, "pressure": {"method": "The static pressure at that density, in r²SCAN+rVV10 by our DFT code.", "known_error": "It was within 1.5 GPa of VASP's in 19 films. It depends on the quench, and isn't a prediction of a deposited film's stress.", "gpa": 1.6}, "thermal_conductivity": {"method": "Calculated by the harmonic theory of Allen and Feldman, in r²SCAN+rVV10 without spin, by our plane-wave PAW DFT code. That relaxed the cell's atoms again at its volume, to 0.003 eV/Å, and found its force constants by perturbation theory, at 500 eV and the k-point (¼, ¼, ¼). They were interpolated to 4×4×4 wavevectors. The long-ranged forces of the Born charges are left out in this cell, where the filled and empty levels at that k-point, which may be a defect's, lie within 0.5 eV, and the levels there are smeared by 0.05 eV. A mode's diffusivity sums its couplings to the others by the heat flux, and we gave that sum's delta function a Gaussian's standard deviation of 1.1 meV, which is four spacings of the lower half of the modes. The modes have Bose–Einstein statistics, and the structure is frozen at every temperature. Anharmonicity, the long free paths of sound waves, any electrons' heat and a film's interfaces are left out.", "known_error": "It failed its check, and can read far too low. For 17 films of silicon nitride, silicon and carbon at room temperature, it gave a median 0.7 of the measured value, and 0.4 to 1.0 for eight in ten. It told them apart no better than one constant does. Hydrogenated silicon came out at a third of the measured value, and a bulk diamond-like carbon at under a tenth. Three carbon films read 0.8 to 1.5 at room temperature, and 0.4 to 0.9 at 100 K.", "cautions": ["Some of these results are doubtful; see the notes after them."], "at_300_k_w_per_m_k": 0.551, "along_x_y_and_z_at_300_k_w_per_m_k": [0.601, 0.543, 0.51], "by_temperature_w_per_m_k": {"100 K": 0.345, "150 K": 0.438, "200 K": 0.494, "250 K": 0.528, "300 K": 0.551, "400 K": 0.577, "500 K": 0.591, "600 K": 0.599}, "notes_on_the_results": {"cautions": ["In this cell, halving or doubling the Gaussian changes the value at 100 K by 12%."]}}, "run_times": ["r²SCAN+rVV10 relaxation, perturbation theory and Allen–Feldman sums in our DFT code (124 atoms): 1,875 s on 16 vCPUs (AMD EPYC)."]}